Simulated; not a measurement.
{"formula": "K3NbBr2Cl6", "space_group": "C2/m", "property": "effective masses", "method": {"name": "r²SCAN+rVV10 without spin–orbit coupling or phonons, as the bare bands' conductivity masses, averaged over each edge's carriers at 300 K", "program": "The DFT code and BoltzTraP2 26.3.1"}, "notes": ["A carrier's mass is the harmonic mean over directions.", "The distance to the next band is the least at one k-point, among the states within 0.1 eV of the edge.", "The remaining notes are on the crystal's structure and ground state.", "The gap of a halide in r²SCAN+rVV10 is typically 25 to 35% too narrow, by our tests."], "caution": "Some of these results are doubtful; see the notes after them.", "structure": {"cell": {"a": 15.917, "b": 8.613, "c": 5.535, "beta": 90.62}, "sites": [["K", "2a", 0, 0, 0], ["K", "4f", 0.25, 0.25, 0.5], ["Nb", "2d", 0, 0.5, 0.5], ["Br", "4i", 0.1933, 0, 0.1056], ["Cl", "4i", 0.3813, 0, 0.7495], ["Cl", "8j", 0.0649, 0.3045, 0.7388]], "relaxed_in": "r²SCAN+rVV10", "starting_structure": "a calculated one from the Alexandria database"}, "values": {"electron_mass_mₑ": 3.7, "electron_masses_by_direction_mₑ": {"along c": 1.4, "along b": 24, "along a": 30}, "electron_density_of_states_mass_mₑ": 4.9, "effective_density_of_conduction_states_at_300_K_per_cm3": 2.7e+20, "conduction_bottom_at": "Γ", "distance_to_the_next_conduction_band_eV": 0.02, "hole_mass_mₑ": 5.7, "hole_masses_by_direction_mₑ": {"along b": 3.8, "along c": 6.9, "along a": 8.6}, "hole_density_of_states_mass_mₑ": 5.2, "effective_density_of_valence_states_at_300_K_per_cm3": 3e+20, "valence_top_at": "Γ", "distance_to_the_next_valence_band_eV": 0.01}, "ground_state": {"method": "r²SCAN+rVV10", "program": "dft", "energy_above_hull_meV_per_atom": 72, "magnetic_order": "none"}, "notes_on_the_results": {"on_the_method": {"known_error": "We have no test on bands as narrow as its electrons' and holes', whose masses depend strongly on the functional, and whose real carriers often hop as small polarons."}}, "run_times": {"this_property": ["r²SCAN+rVV10 single point with band energies, 5 runs (12 atoms, 24 k-points): from 10 s (bands at 46 k-points) to 26 s (bands at 320 k-points) on 16 vCPUs (Intel Xeon), summing to 1.7 min.", "BoltzTraP2, band interpolation and Boltzmann transport (12 atoms, 9 bands, 557 irreducible k-points): 8 s on 4 vCPUs (AMD EPYC).", "Together these used 28 vCPU-minutes."]}}